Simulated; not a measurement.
{"material": "amorphous Al₀.₅B₀.₅O₁.₀₉N₀.₂₇ on GaN", "family": "amorphous insulators on GaN and silicon carbide", "design": {"channel": "GaN", "host": "B", "guest": "Al", "share": 0.5, "nitrogen": 0.2}, "what": "one cell of amorphous Al₀.₅B₀.₅O₁.₀₉N₀.₂₇", "formula": "Al28B28N16O60", "method": "Quenched from the melt with the learned potential PET-MAD, which also gave the vibrations, and relaxed with its cell in r²SCAN (our DFT code). The gap with vibrations is from one snapshot, so its difference from the gap at rest is noisy. A gap is at Γ. It passes over one filled level for every 20 anions, and up to as many empty ones that are spread over fewer than ten atoms. The optical permittivity is from r²SCAN in VASP.", "check_against_measurements": {"summary": "Barriers for holes were compared with 18 photoemission values from three groups, mostly of simple oxides on GaN. A change of insulator within one group's values was 0.63 eV off, against 1.03 eV for predicting no change, but among the metal oxides alone it was hardly better than predicting no change. Barriers for electrons failed the same check (1.6 eV off, no better than no change), and oxynitrides, the interface's own dipole and the other properties are unchecked.", "properties": {"barrier for holes": {"bar": "missed, with an error in a change of 0.63 eV, where 0.5 was allowed and predicting no change gives 1.03", "least_change_taken_as_resolved": "0.65 eV"}}, "failed": {"barrier for electrons": "an error in a change of 1.63 eV, against a bar of 0.50 and 1.60 for predicting no change"}}, "known_limit": "Against 12 measured cases on GaN and SiC, ten of this method's conduction edges were within about 0.8 eV, as often high as low. MgO's was about 3 eV too low, and that of an oxide of Al and Ti 1.5 eV too high. So a change in the barrier for electrons between insulators was no better than predicting none.", "caveats": ["By our own rule, a cell is partly crystallised if its cations' strongest Bragg peak is over half a perfect crystal's. Glassy ones have 0.15 to 0.4 of it, and some lie between.", "The hybrid's gaps of these glasses can miss those of real films by about 2 eV either way. Silica's is 9.9 eV against a measured 8.9 (Afanas'ev and Stesmans, 2000), and MgO's barriers on GaN are 2.3 eV for holes and 0.1 for electrons, against a measured 1.2 and 2.8 (Supardan and colleagues, 2019)."], "quench_ps": 14.7, "partly_crystallised": false, "density_g_cm3": 2.223, "optical_permittivity_zz": 2.527, "gap_ev": {"r2scan": 4.379, "hse06": 5.315, "dielectric_dependent_pbe0": 7.344, "dielectric_dependent_pbe0_with_vibrations": 6.946}, "cations": {"Al": {"anions_around": 4.5, "median_bond_angstrom": 1.833}, "B": {"anions_around": 2.929, "median_bond_angstrom": 1.403}}, "largest_force_left_ev_angstrom": 0.03, "structure_from_learned_potential": {"lattice_angstrom": [[11.85, 0.0, 0.0], [0.0, 11.85, 0.0], [0.0, 0.0, 11.85]], "sites_fractional": [["B", 0.93, 0.5329, 0.0282], ["O", 0.1489, 0.987, 0.3467], ["B", 0.9721, 0.7899, 0.5073], ["B", 0.0339, 0.7685, 0.276], ["O", 0.1374, 0.7246, 0.2395], ["O", 0.8427, 0.6097, 0.0232], ["Al", 0.5109, 0.988, 0.9262], ["O", 0.677, 0.4776, 0.7363], ["N", 0.2565, 0.7111, 0.0501], ["O", 0.7404, 0.1441, 0.0204], ["B", 0.8857, 0.8217, 0.3107], ["B", 0.4791, 0.1997, 0.0537], ["Al", 0.1855, 0.7066, 0.5663], ["O", 0.9862, 0.1033, 0.3125], ["O", 0.3198, 0.9163, 0.1832], ["O", 0.3171, 0.5332, 0.4226], ["B", 0.0913, 0.0462, 0.9936], ["Al", 0.9109, 0.7469, 0.0659], ["O", 0.3002, 0.0023, 0.7612], ["O", 0.7056, 0.8002, 0.7958], ["B", 0.2787, 0.7596, 0.7687], ["B", 0.4307, 0.3752, 0.7406], ["B", 0.2719, 0.29, 0.6233], ["N", 0.358, 0.955, 0.387], ["B", 0.1308, 0.5348, 0.7269], ["B", 0.0752, 0.5019, 0.8932], ["Al", 0.051, 0.854, 0.7251], ["N", 0.2874, 0.3085, 0.3224], ["O", 0.8192, 0.0405, 0.8068], ["O", 0.8835, 0.1227, 0.6479], ["Al", 0.6312, 0.4396, 0.8732], ["Al", 0.5215, 0.3866, 0.1367], ["N", 0.7767, 0.858, 0.3469], ["N", 0.5469, 0.5959, 0.4194], ["Al", 0.5988, 0.6983, 0.5186], ["N", 0.112, 0.4261, 0.7878], ["O", 0.385, 0.1766, 0.4507], ["O", 0.6632, 0.8533, 0.5184], ["N", 0.1877, 0.5655, 0.6288], ["B", 0.6558, 0.9722, 0.5447], ["O", 0.2738, 0.7444, 0.4504], ["O", 0.5503, 0.4722, 0.0192], ["N", 0.855, 0.8032, 0.5434], ["O", 0.206, 0.3438, 0.5381], ["O", 0.4999, 0.027, 0.7856], ["B", 0.4039, 0.9447, 0.2753], ["Al", 0.9702, 0.0869, 0.7746], ["B", 0.071, 0.3224, 0.785], ["O", 0.9113, 0.8422, 0.7752], ["O", 0.0832, 0.6076, 0.8087], ["B", 0.0788, 0.0772, 0.3733], ["Al", 0.7597, 0.687, 0.8977], ["Al", 0.6537, 0.8941, 0.2478], ["O", 0.5996, 0.0396, 0.4732], ["Al", 0.2783, 0.244, 0.1807], ["Al", 0.1352, 0.6116, 0.1091], ["B", 0.6862, 0.2414, 0.9947], ["O", 0.4591, 0.1, 0.0105], ["O", 0.8132, 0.8097, 0.9772], ["B", 0.7179, 0.3296, 0.2876], ["O", 0.469, 0.7685, 0.5146], ["B", 0.5631, 0.5885, 0.0074], ["O", 0.6006, 0.7586, 0.2185], ["O", 0.1578, 0.5323, 0.9739], ["O", 0.6566, 0.973, 0.9576], ["Al", 0.7862, 0.9053, 0.8636], ["Al", 0.3515, 0.8549, 0.5359], ["O", 0.2954, 0.7787, 0.6567], ["O", 0.1176, 0.1493, 0.4558], ["N", 0.5015, 0.6756, 0.0603], ["Al", 0.8101, 0.7614, 0.6875], ["Al", 0.2827, 0.4756, 0.556], ["O", 0.6945, 0.6486, 0.6214], ["Al", 0.5371, 0.4653, 0.3503], ["Al", 0.9372, 0.2382, 0.2948], ["N", 0.3568, 0.3731, 0.6564], ["O", 0.2273, 0.9618, 0.5316], ["O", 0.2711, 0.1025, 0.1865], ["O", 0.712, 0.991, 0.151], ["O", 0.0449, 0.3414, 0.3354], ["O", 0.8005, 0.2756, 0.3295], ["B", 0.4125, 0.0067, 0.72], ["B", 0.5063, 0.7146, 0.1776], ["O", 0.9604, 0.2866, 0.1523], ["B", 0.2596, 0.0087, 0.1262], ["O", 0.5816, 0.2571, 0.0567], ["Al", 0.1597, 0.2811, 0.4121], ["Al", 0.1562, 0.6923, 0.9222], ["N", 0.9382, 0.7971, 0.2032], ["B", 0.05, 0.2279, 0.1045], ["B", 0.7996, 0.0619, 0.689], ["O", 0.6381, 0.5992, 0.9171], ["O", 0.1846, 0.5009, 0.2111], ["Al", 0.4067, 0.6703, 0.4086], ["O", 0.1489, 0.2931, 0.1188], ["O", 0.3465, 0.6907, 0.8317], ["Al", 0.4554, 0.0522, 0.4716], ["Al", 0.3861, 0.7316, 0.9719], ["O", 0.403, 0.7165, 0.2508], ["Al", 0.1996, 0.0513, 0.6474], ["B", 0.7263, 0.5734, 0.706], ["Al", 0.3029, 0.4639, 0.2913], ["O", 0.512, 0.9569, 0.2526], ["O", 0.8163, 0.6223, 0.7682], ["N", 0.1806, 0.8144, 0.8237], ["O", 0.0426, 0.7069, 0.0179], ["Al", 0.2725, 0.7704, 0.187], ["O", 0.7132, 0.3256, 0.926], ["O", 0.0352, 0.0212, 0.8993], ["B", 0.3891, 0.2773, 0.3976], ["O", 0.071, 0.0043, 0.6947], ["O", 0.4361, 0.4727, 0.2284], ["O", 0.2497, 0.1885, 0.6612], ["O", 0.9901, 0.5212, 0.1315], ["N", 0.633, 0.3878, 0.2498], ["B", 0.7736, 0.8387, 0.4657], ["O", 0.4237, 0.9834, 0.6052], ["O", 0.4055, 0.2754, 0.1085], ["N", 0.058, 0.7793, 0.5905], ["Al", 0.2595, 0.9305, 0.8958], ["O", 0.0409, 0.126, 0.0638], ["O", 0.4716, 0.3508, 0.4185], ["Al", 0.0654, 0.4067, 0.1948], ["O", 0.7114, 0.0066, 0.6383], ["B", 0.7023, 0.0356, 0.0494], ["O", 0.9662, 0.476, 0.9354], ["O", 0.4972, 0.3789, 0.8221], ["B", 0.2396, 0.9721, 0.4157], ["O", 0.4015, 0.8834, 0.9403], ["N", 0.9828, 0.7902, 0.3844], ["N", 0.1988, 0.994, 0.0229], ["O", 0.0316, 0.2254, 0.7953]]}, "structure_after_r2scan": {"lattice_angstrom": [[11.863, -0.047, -0.206], [-0.047, 12.016, 0.339], [-0.206, 0.339, 11.761]], "sites_fractional": [["B", 0.9276, 0.5345, 0.0273], ["O", 0.1533, 0.9874, 0.3456], ["B", 0.9736, 0.7912, 0.5065], ["B", 0.0329, 0.7634, 0.2767], ["O", 0.1356, 0.7204, 0.2424], ["O", 0.84, 0.6099, 0.0223], ["Al", 0.5081, 0.9958, 0.9284], ["O", 0.6688, 0.4877, 0.7455], ["N", 0.2532, 0.7133, 0.0555], ["O", 0.7363, 0.1461, 0.0069], ["B", 0.8869, 0.8177, 0.3051], ["B", 0.4887, 0.1994, 0.0646], ["Al", 0.1837, 0.7081, 0.5666], ["O", 0.9911, 0.1013, 0.3163], ["O", 0.3179, 0.9158, 0.1836], ["O", 0.3147, 0.5304, 0.4246], ["B", 0.0984, 0.056, 0.9833], ["Al", 0.9104, 0.7443, 0.0626], ["O", 0.298, 0.9964, 0.7497], ["O", 0.7049, 0.8029, 0.7876], ["B", 0.2757, 0.7612, 0.7733], ["B", 0.4233, 0.3782, 0.7507], ["B", 0.2679, 0.2888, 0.6286], ["N", 0.364, 0.9543, 0.3854], ["B", 0.1271, 0.5373, 0.7288], ["B", 0.0727, 0.5059, 0.8963], ["Al", 0.0504, 0.8585, 0.7202], ["N", 0.2882, 0.3028, 0.327], ["O", 0.8228, 0.0403, 0.7951], ["O", 0.8807, 0.1232, 0.6297], ["Al", 0.6248, 0.4493, 0.8839], ["Al", 0.5231, 0.3852, 0.1485], ["N", 0.7804, 0.8571, 0.3377], ["N", 0.5448, 0.5943, 0.4223], ["Al", 0.6005, 0.6973, 0.5135], ["N", 0.1074, 0.4295, 0.7961], ["O", 0.3888, 0.1713, 0.461], ["O", 0.6639, 0.8514, 0.5029], ["N", 0.1799, 0.5641, 0.6268], ["B", 0.6591, 0.9662, 0.5325], ["O", 0.2747, 0.7433, 0.4523], ["O", 0.5512, 0.4746, 0.0295], ["N", 0.8576, 0.8045, 0.5404], ["O", 0.2001, 0.3424, 0.538], ["O", 0.4919, 0.0405, 0.7865], ["B", 0.4066, 0.9426, 0.2737], ["Al", 0.9722, 0.0915, 0.7594], ["B", 0.0618, 0.3296, 0.7823], ["O", 0.9125, 0.844, 0.7719], ["O", 0.084, 0.6101, 0.8065], ["B", 0.0844, 0.0711, 0.3772], ["Al", 0.7535, 0.6906, 0.8988], ["Al", 0.6531, 0.8927, 0.2416], ["O", 0.6006, 0.0389, 0.4641], ["Al", 0.2834, 0.2414, 0.1845], ["Al", 0.1334, 0.6125, 0.1142], ["B", 0.6868, 0.2471, 0.0001], ["O", 0.4691, 0.1054, 0.0153], ["O", 0.8098, 0.8105, 0.9739], ["B", 0.7195, 0.3259, 0.2941], ["O", 0.4699, 0.7599, 0.5198], ["B", 0.5593, 0.5909, 0.0154], ["O", 0.5986, 0.759, 0.2214], ["O", 0.1553, 0.5355, 0.9799], ["O", 0.6564, 0.9756, 0.9489], ["Al", 0.7843, 0.9066, 0.8552], ["Al", 0.3572, 0.8473, 0.5414], ["O", 0.2945, 0.7722, 0.6601], ["O", 0.1263, 0.1367, 0.4655], ["N", 0.4976, 0.671, 0.0693], ["Al", 0.8113, 0.7643, 0.6861], ["Al", 0.2711, 0.4752, 0.5586], ["O", 0.6992, 0.6529, 0.62], ["Al", 0.5374, 0.4642, 0.3606], ["Al", 0.9394, 0.2323, 0.2873], ["N", 0.3484, 0.3727, 0.6642], ["O", 0.2373, 0.957, 0.5301], ["O", 0.273, 0.1018, 0.1812], ["O", 0.7089, 0.9937, 0.1446], ["O", 0.0465, 0.331, 0.3322], ["O", 0.8042, 0.2649, 0.3211], ["B", 0.4107, 0.0047, 0.7175], ["B", 0.5042, 0.7116, 0.1843], ["O", 0.9655, 0.2818, 0.1437], ["B", 0.262, 0.0105, 0.1223], ["O", 0.591, 0.2572, 0.0728], ["Al", 0.1609, 0.2731, 0.4156], ["Al", 0.1545, 0.6927, 0.9232], ["N", 0.9371, 0.7907, 0.1998], ["B", 0.0566, 0.2298, 0.0978], ["B", 0.8015, 0.0584, 0.6748], ["O", 0.6293, 0.6075, 0.9225], ["O", 0.184, 0.498, 0.215], ["Al", 0.404, 0.6661, 0.4136], ["O", 0.1539, 0.2958, 0.1187], ["O", 0.3415, 0.6924, 0.8437], ["Al", 0.4576, 0.0469, 0.4748], ["Al", 0.3833, 0.736, 0.9805], ["O", 0.4014, 0.7156, 0.2551], ["Al", 0.1939, 0.0556, 0.6268], ["B", 0.724, 0.5794, 0.7124], ["Al", 0.305, 0.46, 0.2958], ["O", 0.513, 0.9531, 0.2475], ["O", 0.8133, 0.6266, 0.7768], ["N", 0.1794, 0.817, 0.8226], ["O", 0.0396, 0.7049, 0.0154], ["Al", 0.2693, 0.7706, 0.1911], ["O", 0.7119, 0.3381, 0.9369], ["O", 0.0403, 0.0331, 0.8885], ["B", 0.3905, 0.2737, 0.4073], ["O", 0.0688, 0.0077, 0.6832], ["O", 0.4358, 0.468, 0.2333], ["O", 0.2484, 0.1855, 0.6639], ["O", 0.9886, 0.5173, 0.1325], ["N", 0.6335, 0.3892, 0.2661], ["B", 0.7764, 0.8377, 0.4572], ["O", 0.4346, 0.9702, 0.6091], ["O", 0.4145, 0.2705, 0.1192], ["N", 0.0611, 0.7842, 0.5909], ["Al", 0.258, 0.9333, 0.8906], ["O", 0.0506, 0.1337, 0.0515], ["O", 0.4692, 0.3495, 0.4304], ["Al", 0.0687, 0.4026, 0.1917], ["O", 0.7187, 0.9938, 0.6271], ["B", 0.7009, 0.0377, 0.0394], ["O", 0.9624, 0.4827, 0.9351], ["O", 0.4904, 0.387, 0.8339], ["B", 0.2474, 0.9684, 0.4136], ["O", 0.4011, 0.8877, 0.9438], ["N", 0.984, 0.7873, 0.3837], ["N", 0.2036, 1.0, 0.015], ["O", 0.021, 0.2342, 0.776]]}, "run_times": ["r²SCAN and HSE06 on the channel's crystal in our DFT code (4 atoms): 11 s on 16 vCPUs (Intel Xeon).", "melt, quench and vibrations of the glass with PET-MAD, 6 runs (132 atoms): 3,272 to 4,086 s each on 4 vCPUs (AMD EPYC).", "r²SCAN relaxation of the glass in our DFT code, 6 runs (132 atoms): 160 to 416 s each on 16 vCPUs (AMD EPYC, Intel Xeon).", "levels of the glass in our DFT code, once with HSE06 and twice with dielectric-dependent PBE0, 6 runs (132 atoms): 178 to 920 s each on 16 vCPUs (AMD EPYC, Intel Xeon).", "melt and quench of the insulator on the channel with PET-MAD, 10 runs (318 atoms): 920 to 4,682 s each on 16 vCPUs (AMD EPYC, Intel Xeon).", "r²SCAN relaxation of the stack in our DFT code, 10 runs (408 atoms): 345 to 1,339 s each on 16 vCPUs (AMD EPYC, Intel Xeon)."]}